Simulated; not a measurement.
{"formula": "TaNbNi4Ir2", "space_group": "Amm2", "property": "plasma frequency and Fermi velocity", "method": {"name": "r²SCAN", "program": "The DFT code and BoltzTraP2 26.3.1", "known_error": "In our tests on 28 metals, its plasma frequencies missed the measured ones by 13% in the median and were mostly too high, most of all in the magnets Fe and FeSn, at 1.7 and 2.6 times the measured."}, "notes": ["BoltzTraP2 interpolated the bands from 822 irreducible k-points. The sums over the Fermi surface are at 300 K, without spin–orbit coupling. The plasma frequency is Drude's, unscreened. All electrons are taken to have one mean free path λ, which isn't calculated. Correlations that make electrons heavier are left out."], "structure": {"cell": {"a": 4.263, "b": 5.408, "c": 9.107}, "sites": [["Ta", "2a", 0, 0, 0], ["Nb", "2b", 0.5, 0, 0.3288], ["Ni", "2a", 0, 0, 0.4992], ["Ni", "2b", 0.5, 0, 0.8259], ["Ni", "4e", 0.5, 0.2392, 0.5759], ["Ir", "4d", 0, 0.2403, 0.743]], "relaxed_in": "r²SCAN", "starting_structure": "a calculated one, made by putting other elements into a structure from the Materials Project or the Crystallography Open Database and relaxing it with the learned potential PET-OMat"}, "values": {"plasma_frequency_eV": 2.18, "rms_fermi_velocity_1e5_m_per_s": 2.74, "resistivity_times_mean_free_path_1e-16_ohm_m2": 34.7, "lowest_plasma_frequency_eV": 1.59, "highest_plasma_frequency_eV": 2.51, "resistivity_times_mean_free_path_along_best_axis_1e-16_ohm_m2": 27.7, "resistivity_times_mean_free_path_along_worst_axis_1e-16_ohm_m2": 50.1}, "ground_state": {"method": "r²SCAN", "program": "dft", "energy_above_hull_meV_per_atom": 15, "magnetic_order": "none"}, "notes_on_the_results": {"notes": ["The plasma frequency is 2.51 eV along b, 2.34 along c and 1.59 along a, with a root mean square of 2.18. On their own k-mesh, these sums have 0.32 states per eV and atom at the Fermi level.", "The resistivity times λ is 27.7 × 10⁻¹⁶ Ω m² along b, 32.9 along c and 50.1 along a, with a harmonic mean of 34.7."]}, "run_times": {"this_property": ["r²SCAN single point with band energies (8 atoms, 420 k-points, bands at 135 k-points): 35 s on 4 vCPUs (AMD EPYC).", "r²SCAN single point with band energies, 4 runs (8 atoms, 420 k-points): from 16 s (bands at 320 k-points) to 32 s (bands at 822 k-points) on 16 vCPUs (AMD EPYC), summing to 87 s.", "BoltzTraP2, band interpolation and Boltzmann transport, 3 runs (8 atoms): from 4 s (7 bands, 135 irreducible k-points) to 7 s (8 bands, 822 irreducible k-points) on 4 vCPUs (Intel Xeon), summing to 15 s.", "Together these used 27 vCPU-minutes."]}}